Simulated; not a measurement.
{"formula": "CeNF", "space_group": "P4/nmm", "property": "lattice thermal conductivity", "of": {"temperature_K": 300}, "method": {"name": "the phonons' Boltzmann equation with three-phonon, four-phonon and isotope scattering, and wave-like tunnelling between branches, on forces from r²SCAN", "program": "The DFT code, phono3py 4.13 and FourPhonon 1.3, with our own scripts for the force constants", "known_error": "In our test of r²SCAN near 300 K on 44 crystals that are bonded in three dimensions, it lay typically 13% above single crystals' measured values and 50% above polycrystals', and one in ten was off by a factor of 2."}, "notes": ["The crystal is taken as perfectly ordered, and any mixing of its elements on one kind of site, as in a solid solution, would usually lower the conductivity, and greatly if their masses differ widely.", "The conductivity is a mean over directions, for the perfect lattice as it is at 0 K, whether or not that survives to this temperature.", "The force constants were fitted to the forces in 108 randomly displaced supercells, with Born charges found by perturbation theory with r²SCAN.", "The strongest bonds set the cubic forces' share, which says little of a loosely held atom.", "The carriers' medians are weighted by the heat that each mode carries, and that of the free path needn't be the product of the other two. These medians follow whichever modes still carry the heat, so more scattering can raise them.", "Branches are counted from the lowest at each wavevector.", "The phonons' mesh has 2,025 wavevectors, and a listed mode's share of the heat is that of all its equivalent wavevectors together. The modes nearest Γ also stand for the longer waves that the mesh misses, so their shares, and those of the lowest frequencies, depend on the mesh.", "Tunnelling between branches is in the conductivity, and is left out of the shares of the heat and of the medians.", "Wavevectors q are in the reciprocal axes of the conventional cell.", "The remaining notes are on the crystal's structure and ground state.", "The gap in r²SCAN is typically 20 to 30% too narrow, by our tests."], "structure": {"origin_choice": 2, "cell": {"a": 3.922, "c": 5.708}, "sites": [["Ce", "2c", 0.25, 0.25, 0.206], ["N", "2a", 0.75, 0.25, 0], ["F", "2b", 0.75, 0.25, 0.5]], "relaxed_in": "r²SCAN", "starting_structure": "a calculated one, made by putting other elements into a structure from the Materials Project or the Crystallography Open Database and relaxing it with the learned potential PET-OMat"}, "values": {"conductivity_W_per_m_K": 8.3, "conductivity_by_axis_W_per_m_K": {"a": 9.9, "b": 9.9, "c": 5.0}, "isotopically_pure_conductivity_W_per_m_K": 8.3, "conductivity_in_100_nm_grains_W_per_m_K": 6.6, "conductivity_by_axis_within_one_100_nm_grain_W_per_m_K": {"a": 8.0, "b": 8.0, "c": 3.7}, "frequency_below_which_heat_is_carried_in_100_nm_grains_cm-1": {"50%": 140, "90%": 409}, "percent_of_heat_by_the_lowest_three_branches_in_100_nm_grains": 48, "lattice_thermal_diffusivity_mm2_per_s": 3.5, "isochoric_heat_capacity_MJ_per_m3_K": 2.39, "heat_carriers": {"median_free_path_nm": 7.1, "median_speed_km_per_s": 3.1, "median_lifetime_ps": 3.3, "percent_of_heat_capacity_that_carries_half_the_heat": 6.3}, "frequency_below_which_heat_is_carried_cm-1": {"50%": 105, "90%": 393}, "percent_of_heat_by_frequency_cm-1": {"0 to 50": 21, "50 to 100": 27, "100 to 150": 13, "150 to 200": 10, "200 to 250": 7, "250 to 300": 3, "300 to 350": 5, "350 to 400": 5, "400 to 450": 5, "over 450": 4}, "percent_of_heat_by_branch": {"1": 16, "2": 23, "3": 19, "4": 3, "5": 4, "6": 4, "7 to 18": 31}, "modes_that_carry_the_most_heat": [{"branch": 2, "at": "q = (1/15, 0, 0)", "equivalent_wavevectors": 4, "frequency_cm-1": 22, "speed_km_per_s": 3.8, "lifetime_ps": 89, "percent_of_heat": 2.6}, {"branch": 3, "at": "q = (1/15, 0, 0)", "equivalent_wavevectors": 4, "frequency_cm-1": 32, "speed_km_per_s": 5.6, "lifetime_ps": 31, "percent_of_heat": 2.0}, {"branch": 2, "at": "q = (1/15, 0, 1/9)", "equivalent_wavevectors": 8, "frequency_cm-1": 29, "speed_km_per_s": 3.4, "lifetime_ps": 45, "percent_of_heat": 1.9}, {"branch": 3, "at": "q = (1/15, 1/15, 0)", "equivalent_wavevectors": 4, "frequency_cm-1": 51, "speed_km_per_s": 6.2, "lifetime_ps": 27, "percent_of_heat": 1.9}, {"branch": 1, "at": "q = (1/15, 0, 1/9)", "equivalent_wavevectors": 8, "frequency_cm-1": 27, "speed_km_per_s": 3.4, "lifetime_ps": 39, "percent_of_heat": 1.6}, {"branch": 3, "at": "q = (1/15, 0, 1/9)", "equivalent_wavevectors": 8, "frequency_cm-1": 46, "speed_km_per_s": 5.2, "lifetime_ps": 14, "percent_of_heat": 1.5}, {"branch": 2, "at": "q = (1/15, 1/15, 1/9)", "equivalent_wavevectors": 8, "frequency_cm-1": 37, "speed_km_per_s": 3.6, "lifetime_ps": 33, "percent_of_heat": 1.4}, {"branch": 3, "at": "q = (0, 0, 1/9)", "equivalent_wavevectors": 2, "frequency_cm-1": 39, "speed_km_per_s": 5.9, "lifetime_ps": 27, "percent_of_heat": 1.1}], "heat_capacity_weighted_anharmonic_linewidth_percent_of_frequency": 2.3, "cubic_forces_at_classical_thermal_displacements_percent_of_harmonic": 12, "four_phonon_percent_of_heat_carrying_phonons_scattering": 7, "tunnelling_percent_of_conductivity": 3}, "ground_state": {"method": "r²SCAN", "program": "dft", "energy_above_hull_meV_per_atom": 0, "magnetic_order": "none"}, "notes_on_the_results": {"notes": ["The conductivity would be 8% higher without four-phonon scattering, and 1% lower in the relaxation-time approximation.", "Our own correction for the longest sound waves, which phono3py's mesh samples poorly, gives 7% of the conductivity.", "The grains' walls are taken to scatter every phonon. The conductivity in grains includes 0.26 W/(m K) of tunnelling, which was calculated again with the walls' scattering added to the modes' widths. The values by axis within one grain include tunnelling.", "Tunnelling isn't calculated again for the mean values without four-phonon scattering and with one isotope of each element, but is held at 0.25 W/(m K).", "By the fitted force constants, the lowest optical mode at Γ is 140 cm⁻¹, moving the atoms mostly perpendicular to c, with 100% of its kinetic energy on Ce; and the lowest mode of the waves that double the cell, at Z, is 56 cm⁻¹, moving the atoms mostly perpendicular to c, with 90% of its kinetic energy on Ce. A mode can be low because its atoms are heavy, so these shares needn't show which atom is held most loosely.", "A separate calculation of its harmonic spectrum, by frozen waves, found no imaginary mode at its own wavevectors."]}, "run_times": {"this_property": ["Drawing of randomly displaced supercells: 1 s on 4 vCPUs (AMD EPYC).", "r²SCAN single point, 110 runs: from 15 s (18 atoms, 18 k-points) to 58 s (30 atoms, 20 k-points) on 4 vCPUs (Intel Xeon), summing to 56 min.", "r²SCAN single point, 2 runs (30 atoms, 48 k-points): 15 to 18 s each on 16 vCPUs.", "r²SCAN DFPT permittivity and Born charges with their ground state (6 atoms, 256 k-points, 256-point k-mesh for the field's response in a reduced basis, 1,152-point k-mesh for the sum of the electric susceptibility): 4.0 min on 4 vCPUs (Intel Xeon).", "phono3py and FourPhonon, phonon Boltzmann transport with three-phonon scattering and randomly sampled four-phonon processes, after a fit of force constants to given forces (6 atoms, 2,025 three-phonon q-points): 3.8 min on 16 vCPUs (AMD EPYC).", "Together these used 5.2 vCPU-hours."]}}